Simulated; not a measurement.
{"material": "amorphous SrTiO₃", "defect": "interstitial F", "method": "These results are calculated by density functional theory, in the hybrid HSE06 unless a key names another functional. The film is modelled by 6 periodic cells, with no surface, which were chosen from 8 for a low energy and a wide gap. First the learned potential PET-MAD-S 1.6 quenched them from the melt at about 60 K/ps, with springs to keep hot anions from pairing. r²SCAN then aged each by keeping whichever of over 100 local disturbances lowered it, and r²SCAN+rVV10 relaxed it to zero stress. Plain r²SCAN then relaxed its atoms once more. Each site is a random hollow of a cell. The film only relaxes about the defect, and isn't melted or annealed with it, so an impurity that was there during growth may be bonded otherwise. The search can move the defect by a bond or more, and to another place at each charge. Our plane-wave PAW DFT code relaxed each charge at fixed volume and spin, first in r²SCAN (500 eV) from distorted starts and from the neighbouring charges' structures, and then in HSE06 (450 eV) from the best of those, at Γ. Spin–orbit coupling and zero-point motion are left out. Charged cells have Kumagai and Oba's correction, and vertical levels that of Gake et al., both in our own code, with the film's dielectric constants from perturbation theory in r²SCAN, at Γ in one to three of its cells.", "known_error": "In our tests, mostly on vacancies, H and main-group guests in oxides and nitrides, a site's thermodynamic level in HSE06 moved by 0.05 eV in VASP at the same structures (root mean square), by 0.2 in a cell four times as large, and by 0.2 with 60% more starts, which moved a mean of six sites by 0.1. Most hardly moved, and a few by 1 eV or more. Those starts moved HSE06's vertical levels by 0.4 eV, and formation energies in both HSE06 and r²SCAN by 0.2, apart from two sites in Si₃N₄. Where we compared them, HSE06's gaps of such cells lay from about 1.5 eV under measured ones (SiO₂ and AlN) to about 1 over (Nb₂O₅), so whether a level near an edge is in a real film's gap isn't settled.", "check_against_measurements": "In HSE06, eleven vertical levels in amorphous oxides were 0.9 eV from measured absorption, photoemission and detrapping energies (root mean square), which misses our bar of 0.6, though an absorption also has the attraction that these leave out. The error in a change was 1.2 eV, against 2.1 for predicting none. HSE06's thermodynamic levels in two silicate glasses failed against redox potentials in melts: under 80% of pairs were in order, and changes were worse than predicting none. A melt compensates each charge and these cells don't, and the errors follow the defect's charge, by about 1 eV for each unit.", "definitions": "A level is the Fermi level at which two relaxed charges are equal in energy, whatever barrier lies between them. A vertical level keeps the atoms of its first charge, and has no attraction between electron and hole. Each method's edges are its own highest filled and lowest empty levels of the same cell with nothing added. They can be tail states, and they and the film's own traps can lie on the miscoordinated atoms that a fast quench leaves. U is the level at which a charge gains an electron less that at which it loses one. It is given only at sites where every carrier is on or beside the defect, so its mean needn't be the difference of the mean levels. A carrier counts as spread if under about half of it lies in a sphere of 15 atoms' volume. So small a cell can't hold a shallow, hydrogen-like state. A state with no unpaired electron is spin-restricted. Each method has its own state of each charge, which is the lowest that it found, except that one with a spread carrier has to be 0.7 eV lower to count, and one with a carrier trapped elsewhere 0.5 eV. Charges that weren't tried can be lower, as the film itself can trap further carriers. A bond is any contact within 0.45 Å of the covalent radii's sum that no third atom bridges at over 80°. Formation energies have the Fermi level at the method's own valence edge, and exchange atoms with F₂ molecules. They leave out what the glass itself gained, where undoing the defect shows a gain. An atom's spin or share is that in its Voronoi cell.", "charges_tried": ["0", "−1"], "site": "1 of 6", "place_angstrom": [0.18, 4.17, 10.52], "the_host_cells_atoms_by_number_of_bonds_in_r2scan": {"O": {"2": 1, "3": 10, "4": 48, "5": 4}, "Sr": {"5": 1, "6": 8, "7": 9, "8": 2, "9": 1}, "Ti": {"4": 3, "5": 17, "6": 1}}, "structure_before_relaxing_made_from_the_r2scan_host": {"lattice_angstrom": [[11.994, 0.197, -0.07], [0.201, 11.336, -0.005], [-0.07, -0.004, 11.372]], "positions_angstrom": {"O1": [6.09, 8.3, 1.31], "O2": [8.15, 10.13, 2.03], "O3": [11.66, 6.28, 7.57], "O4": [7.98, 3.08, 9.49], "O5": [3.28, 1.08, 1.84], "O6": [11.63, 4.36, 5.38], "O7": [2.01, 10.99, 9.02], "O8": [2.81, 3.85, 11.35], "O9": [4.29, 8.59, 3.77], "O10": [4.57, 6.21, 6.35], "O11": [7.09, 2.88, 3.78], "O12": [4.93, 10.62, 11.41], "O13": [2.31, 11.49, 6.18], "O14": [8.12, 6.04, 11.34], "O15": [1.12, 10.56, 0.79], "O16": [10.09, 4.33, 10.76], "O17": [11.24, 0.11, 7.97], "O18": [6.34, 3.1, 7.26], "O19": [0.9, 2.16, 8.48], "O20": [9.25, 8.57, 6.23], "O21": [9.56, 2.93, 4.23], "O22": [7.79, 4.93, 5.82], "O23": [4.37, 6.12, -0.12], "O24": [10.22, 0.07, 12.96], "O25": [8.97, 10.88, 7.54], "O26": [0.01, 1.77, 0.14], "O27": [7.5, 10.69, 4.61], "O28": [1.39, 10.62, 3.68], "O29": [10.06, -0.73, 5.0], "O30": [4.81, 1.34, 4.69], "O31": [5.45, 10.7, 2.8], "O32": [4.74, 3.23, 2.61], "O33": [8.25, 8.43, 8.92], "O34": [5.12, 7.76, 8.53], "O35": [9.58, 11.14, 10.25], "O36": [4.48, 2.45, 9.77], "O37": [12.39, 13.31, 2.86], "O38": [6.13, 3.93, 0.17], "O39": [0.68, 5.22, 2.01], "O40": [6.35, 1.45, 1.65], "O41": [8.4, 3.33, 1.28], "O42": [7.12, 8.16, 4.42], "O43": [5.22, 9.85, 6.03], "O44": [9.83, 8.31, 3.54], "O45": [2.27, 2.15, 4.55], "O46": [6.62, 10.97, 8.75], "O47": [-0.22, 1.33, 5.84], "O48": [4.57, 4.8, 8.81], "O49": [4.4, 1.14, 7.47], "O50": [8.0, 5.59, 8.46], "O51": [9.63, 3.23, 7.26], "O52": [2.21, 7.55, 1.83], "O53": [7.51, 9.99, 11.02], "O54": [2.61, 8.08, 7.53], "O55": [3.04, 5.38, 3.61], "O56": [10.24, 8.73, 0.45], "O57": [9.45, 5.47, 3.42], "O58": [0.33, 7.6, 9.86], "O59": [11.9, 8.99, 7.14], "O60": [0.78, 7.37, 4.32], "O61": [3.47, 3.27, 6.62], "O62": [6.75, 5.18, 2.92], "O63": [2.16, 5.92, 8.65], "Sr64": [9.96, 6.74, 9.65], "Sr65": [6.41, 1.33, 10.59], "Sr66": [4.73, 6.64, 2.34], "Sr67": [5.03, 4.28, 4.93], "Sr68": [2.3, 3.32, 2.38], "Sr69": [2.48, 8.97, 5.35], "Sr70": [6.99, 7.32, 6.85], "Sr71": [1.75, 6.1, 11.19], "Sr72": [6.67, 0.59, 6.54], "Sr73": [11.78, 9.18, 2.56], "Sr74": [-0.04, 9.91, 10.06], "Sr75": [8.47, 0.95, 3.17], "Sr76": [4.3, 10.08, 8.4], "Sr77": [3.23, 9.9, 1.84], "Sr78": [10.38, 2.11, 9.43], "Sr79": [2.38, 1.46, 10.65], "Sr80": [1.27, 4.2, 7.23], "Sr81": [10.74, 3.95, 1.96], "Sr82": [6.41, 7.42, 10.43], "Sr83": [8.27, 7.2, 2.15], "Sr84": [10.73, 6.7, 5.3], "Ti85": [4.41, 4.39, 10.7], "Ti86": [0.86, 7.32, 8.16], "Ti87": [8.32, 4.26, 11.03], "Ti88": [5.77, 9.5, 4.38], "Ti89": [11.96, 0.8, 1.38], "Ti90": [1.63, 6.36, 3.08], "Ti91": [0.91, 0.54, 7.72], "Ti92": [4.81, 1.26, 2.72], "Ti93": [3.47, 1.47, 5.9], "Ti94": [6.34, 10.05, 1.13], "Ti95": [9.3, 10.22, 0.55], "Ti96": [7.97, 4.0, 7.76], "Ti97": [8.2, 10.2, 9.12], "Ti98": [0.95, 0.9, 4.45], "Ti99": [10.62, 2.98, 5.68], "Ti100": [3.86, 6.63, 7.9], "Ti101": [8.18, 4.41, 4.14], "Ti102": [8.75, 9.27, 4.61], "Ti103": [10.47, 10.13, 6.71], "Ti104": [6.5, 3.46, 2.02], "Ti105": [4.69, 3.03, 8.06], "F106": [0.18, 4.17, 10.52]}}, "gap_in_hse06_ev": 4.8, "gap_in_r2scan_ev": 3.48, "levels": [{"charges": "0/−1", "above_valence_edge_in_hse06_ev": 1.17, "below_conduction_edge_in_hse06_ev": 3.63, "above_valence_edge_in_r2scan_ev": 0.49, "notes_on_hse06": ["Here the spin changes on the atoms beside the F, and hardly on the F itself."]}], "vertical_levels": [{"from_charge": "0", "to_charge": "−1", "above_valence_edge_in_hse06_ev": 3.22, "below_conduction_edge_in_hse06_ev": 1.58}], "states_in_hse06": [{"charge": "0", "unpaired_electrons": 1, "carriers": "on or beside the defect", "lowest_of_the_charges_tried_at_fermi_levels": "below 1.17 eV", "formation_energy_in_hse06_ev": -1.75, "formation_energy_in_r2scan_ev": -2.05, "bonds_of_the_added_F": "Sr at 2.40, Sr at 2.43, Sr at 2.58 Å", "atoms_with_most_spin": [{"atom": "O63", "spin": 0.51, "from_the_added_atom_angstrom": 2.8, "bonds": "Ti at 1.98, Ti at 2.05, Sr at 2.44, Sr at 2.67 Å"}, {"atom": "O54", "spin": 0.48, "from_the_added_atom_angstrom": 4.7, "bonds": "Ti at 2.04, Ti at 2.05, Sr at 2.42, Sr at 2.85 Å"}], "other_minima": [{"uncorrected_energy_over_this_in_hse06_ev": 0.13, "unpaired_electrons": 1}], "unpaired_electrons_tried_in_either_method": [1], "starts": {"HSE06": 2, "r²SCAN": 12}, "largest_force_ev_per_angstrom": 0.014, "relaxed_positions_of_atoms_that_moved_over_0.15_angstrom": {"O3": [11.66, 6.5, 7.4], "O6": [11.63, 4.33, 5.55], "O10": [4.85, 6.2, 6.34], "O16": [9.98, 4.19, 10.94], "O34": [5.27, 7.76, 8.49], "O54": [2.72, 7.98, 7.47], "O58": [0.29, 7.75, 9.69], "O59": [12.1, 9.18, 6.88], "O63": [2.27, 6.23, 8.45], "Sr64": [10.14, 6.49, 9.63], "Sr70": [7.19, 7.29, 6.85], "Sr80": [1.14, 4.27, 7.53], "Sr82": [6.55, 7.5, 10.42], "Sr84": [10.78, 6.68, 5.15], "Ti86": [0.77, 7.56, 7.98], "Ti100": [4.13, 6.56, 7.86], "F106": [0.21, 4.75, 9.72]}}, {"charge": "−1", "unpaired_electrons": 0, "lowest_of_the_charges_tried_at_fermi_levels": "above 1.17 eV", "formation_energy_in_hse06_ev": -0.58, "formation_energy_in_r2scan_ev": -1.56, "correction_included_in_hse06_ev": 0.06, "bonds_of_the_added_F": "Sr at 2.45, Sr at 2.57, Sr at 2.60, Sr at 2.62 Å", "unpaired_electrons_tried_in_either_method": [0], "starts": {"HSE06": 1, "r²SCAN": 9}, "largest_force_ev_per_angstrom": 0.032, "relaxed_positions_of_atoms_that_moved_over_0.15_angstrom": {"O3": [11.81, 6.52, 7.35], "O16": [10.01, 4.28, 11.12], "O19": [1.05, 2.06, 8.47], "O26": [0.18, 1.71, 0.18], "O41": [8.32, 3.32, 1.46], "O52": [2.24, 7.49, 1.69], "O54": [2.75, 8.17, 7.43], "O58": [0.33, 7.71, 9.73], "O59": [12.09, 9.2, 6.97], "O63": [2.24, 6.09, 8.59], "Sr64": [10.11, 6.58, 9.61], "Sr71": [1.61, 5.96, 11.01], "Sr78": [10.68, 2.5, 9.55], "Sr80": [1.2, 4.27, 7.47], "Sr81": [10.7, 3.95, 2.11], "Ti86": [0.96, 7.5, 8.05], "Ti87": [8.25, 4.25, 11.2], "F106": [-0.01, 4.55, 9.58]}}]}